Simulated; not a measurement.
{"formula": "Co5Ir", "space_group": "Amm2", "property": "magnetocrystalline anisotropy and orbital moments", "method": {"name": "r²SCAN with spin–orbit coupling, in the projected form, by second variation, summed by tetrahedra", "program": "dft", "known_error": "On 20 ferromagnetic metals in our tests, given their measured structures and orders, it had the measured easy direction for 16 and the anisotropy constant within a factor of two for 10, but another order can reverse its sign. r²SCAN has no unique form for spins that can tilt. On 60 random magnets with small cells, in the DFT code but with smearing, older PAW data and coarser k-meshes, the spin–orbit part in its multicollinear form, which we trust less, differed from the projected form's by a median of 21%, and had the other sign for 6. In the projected form, second variation came within 10% of self-consistent runs for 56 of the 58 of those that had both."}, "notes": ["The anisotropy field is 2K/M, the magnetic hardness is √(K/μ₀M²), and the bound on the energy product is for a coercivity as large as that field.", "With so heavy an element, second variation can be a third off a self-consistent result.", "The anisotropy is for 0 K, and includes the dipolar energy. We haven't tested the orbital moments against measurements.", "An element's sites are numbered as they come in the structure.", "The remaining notes are on the crystal's structure and ground state.", "r²SCAN can give a metal moments that are too large, or that the real one lacks, and can choose the wrong order."], "values": {"anisotropy_constant_MJ_per_m3": 2.21, "anisotropy_energy_meV_per_magnetic_atom": 0.19, "easy_axis": "a", "hard_axis": "b", "direction_is_clear_of_the_k_point_error": true, "anisotropy_field_T": 3.4, "magnetic_hardness_parameter": 1.02, "bound_on_the_energy_product_kJ_per_m3": 526, "spin_magnetisation_T": 1.63, "orbital_moments_μB": {"spins along a": {"Co1": 0.107, "Co2": 0.111, "Co3": 0.09, "Co4": 0.086, "Co5": 0.086, "Ir": 0.061}, "spins along c": {"Co1": 0.103, "Co2": 0.098, "Co3": 0.089, "Co4": 0.089, "Co5": 0.095, "Ir": 0.054}}}, "structure": {"cell": {"a": 4.085, "b": 2.585, "c": 12.999}, "sites": [["Co", "2a", 0, 0, 0], ["Co", "2a", 0, 0, 0.3243], ["Co", "2a", 0, 0, 0.6624], ["Co", "2b", 0.5, 0, 0.2073], ["Co", "2b", 0.5, 0, 0.5503], ["Ir", "2b", 0.5, 0, 0.8796]], "relaxed_in": "r²SCAN", "starting_structure": "a calculated one from the Alexandria database"}, "ground_state": {"method": "r²SCAN", "program": "dft", "energy_above_hull_meV_per_atom": null, "magnetic_order": "ferromagnetic"}, "notes_on_the_results": {"notes": ["Spin–orbit coupling is added to the collinear state by second variation. In r²SCAN the spin moments within atomic spheres are Co1 1.99, Co2 1.89, Co3 1.99, Co4 1.92, Co5 1.89, Ir 0.60 μB. The magnetic atoms are taken to be those of Co1, Co2, Co3, Co4 and Co5.", "The easiest direction is a. Spins along c cost 0.189 meV per magnetic atom more, and along b, the hardest, 0.223. The barrier between the first two is K = 2.21 MJ/m³, to within about 0.34 from the k-points and how they are summed.", "In meV per magnetic atom, the energy along c less that along a is made of +0.181 from spin–orbit coupling in second variation with smearing, +0.006 from removing the smearing and +0.002 from the dipolar fields between the atoms (without a sample's shape). Half the change in each element's spin–orbit energy is Co −0.102, Ir +0.297. That splits what two elements cause together equally between them, and would add up to the first part if second order were exact.", "Orbital moments are means over a site's atoms, projected on orthogonalised (Löwdin) atomic orbitals, in second variation, and positive where parallel to the atom's spin.", "The dipolar part is summed over the spin density of the run without spin–orbit coupling. It leaves out each atom's field on itself, taking an atom to be all the points that lie nearest to it.", "In its projected form, r²SCAN sees the spin density only along the direction that is being tested, so a tilt of the spins away from that direction has no exchange field.", "The finest k-mesh has 18,225 points. The directions' energies are summed on it by tetrahedra, which have no smearing but converge more slowly with the k-mesh. The density, the spin and orbital moments and the elements' shares have a Gaussian smearing of 0.1 eV. The PAW data and the cutoff, of 627 eV, are the defaults of the DFT code.", "The remaining notes are on the crystal's structure and ground state.", "The energy above the hull isn't given."]}, "run_times": {"this_property": ["r²SCAN single point (6 atoms, 675 k-points, spin-polarised): 42 s on 4 vCPUs (Intel Xeon).", "NumPy and SciPy, dipolar sum over the spin density: 3 s on 4 vCPUs (Intel Xeon).", "r²SCAN single point with force-theorem magnetic anisotropy, continued from the converged state, 2 runs (6 atoms, 675 k-points, spin-polarised): 7.0 min (5,400-point k-mesh for the non-self-consistent bands) and 16 min (18,225-point k-mesh for the non-self-consistent bands) on 4 vCPUs (Intel Xeon).", "Together these used 95 vCPU-minutes."]}}